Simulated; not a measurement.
{"formula": "Na3Sr3BiSb2", "space_group": "P-62m", "property": "refractive index and optical absorption", "method": {"name": "r²SCAN with spin–orbit coupling, by independent particles, with the shift that would give HSE06's gap without the coupling, and without excitons, local fields or phonons", "program": "dft", "known_error": "In our tests it missed 15 measured gaps of compounds of Tl, Pb or Bi by 0.4 eV on average, mostly too low, and eight refractive indices were 4% too high."}, "notes": ["Each transition is smeared by 0.1 eV, which limits how well an onset is placed.", "The remaining notes are on the crystal's structure and ground state.", "Without spin–orbit coupling, the gap in r²SCAN+rVV10 of a compound of Pb, Bi or Po can be far wider than the real one, as it is in PbTe and Bi₂Te₃.", "With spin–orbit coupling a gap in r²SCAN+rVV10 is usually too narrow, so it needn't be nearer the real one than the gap without."], "caution": "Some of these results are doubtful; see the notes after them.", "values": {"refractive_index_at_long_wavelengths": 2.99, "electronic_permittivity": 8.95, "refractive_index_at_589_nm": 3.87, "refractive_index_at_589_nm_by_polarisation": {"across c": 4.07, "along c": 3.48}, "birefringence_at_long_wavelengths": 0.037, "birefringence_at_589_nm": 0.59, "abbe_number": null, "onset_of_direct_absorption_at_1_per_μm_eV": 1.35, "onset_above_band_gap_eV": 0.38, "onset_of_direct_absorption_at_10_per_μm_eV": 1.94, "direct_absorption_at_589_nm_per_μm": 14, "efficiency_of_an_ideal_solar_cell_0.5_μm_thick_by_direct_absorption_percent": 23.5}, "structure": {"cell": {"a": 8.245, "c": 4.875}, "sites": [["Na", "3f", 0.2438, 0, 0], ["Sr", "3g", 0.5782, 0, 0.5], ["Bi", "1b", 0, 0, 0.5], ["Sb", "2c", "1/3", "2/3", 0]], "relaxed_in": "r²SCAN+rVV10", "starting_structure": "a calculated one from the Open Quantum Materials Database"}, "ground_state": {"method": "r²SCAN+rVV10", "program": "dft", "energy_above_hull_meV_per_atom": 0, "magnetic_order": "none"}, "notes_on_the_results": {"notes": ["Every transition is moved up by 0.03 eV, which without the coupling would make the least direct gap 1.25 eV, as in HSE06. The coupling narrows r²SCAN's least direct gap by 0.28 eV, to 0.95 eV, which the shift makes 0.97 eV. It narrows r²SCAN's band gap by 0.28 eV, and the same change turns the 1.25 eV in HSE06 into 0.97 eV.", "Direct absorption that is under 1 per μm, but can still matter in a thick piece, begins at the least direct gap of 0.97 eV.", "Some polarisation reaches 1 per μm at 1.22 eV, and at 1.38 eV all of them do, a spread of 0.16 eV. By axis, it is first reached at 1.38 eV across c and 1.22 eV along c.", "Up to 8 eV, the mean ε₂, smoothed by 0.1 eV, has a peak of 16 at 3.2 eV.", "Light of 589 nm lies above the direct gap, so the index there is the real part of a complex one, which we haven't tested and which can change fast with the wavelength. The mean index rises by 0.0758 from 656 to 486 nm, for an Abbe number of 38.0, which doesn't count, since the crystal absorbs at or near those wavelengths.", "Sunlight (AM1.5G) offers 49.7 mA/cm² above the band gap of 0.97 eV, of which a film 500 nm thick on a mirror, with no reflection at its front, absorbs 37.7. With only the radiative loss of a perfect absorber with that gap, a film's efficiency would be 23.5%.", "Without the coupling, by the same functional and shift, absorption would reach 1 per μm at 1.59 eV, which is 0.34 eV above its band gap of 1.25 eV; the spread between polarisations would be 0.32 eV; at 589 nm the absorption would be 9.8 per μm and the index 3.83; a film's efficiency would be 25.8%."]}, "run_times": {"this_property": ["r²SCAN single point, 2 runs (9 atoms): 13 s (45 k-points) and 24 s (200 k-points) on 4 vCPUs (Intel Xeon).", "r²SCAN single point with band energies, 2 runs (9 atoms, 45 k-points): 9 s (bands at 3 k-points) and 28 s (bands at 49 k-points) on 4 vCPUs (Intel Xeon).", "HSE06 single point with band energies (9 atoms, 96 k-points, bands at 2 k-points): 52 s on 16 vCPUs (Intel Xeon).", "r²SCAN+SOC single point with band energies (9 atoms, 45 k-points, with a search for the band edges over many further k-points): 10 s on 16 vCPUs (Intel Xeon).", "r²SCAN+SOC single point with independent-particle optics (9 atoms, 175 k-points, 11,200-point k-mesh for the optics, 234 bands): 24 min on 16 vCPUs (Intel Xeon).", "r²SCAN single point with independent-particle optics (9 atoms, 175 k-points, 11,200-point k-mesh for the optics, 117 bands): 2.5 min on 16 vCPUs (Intel Xeon).", "r²SCAN single point with independent-particle optics (9 atoms, 96 k-points, 117 bands, k·p interpolation between the k-points): 93 s on 4 vCPUs (Intel Xeon).", "Together these used 7.7 vCPU-hours."]}}